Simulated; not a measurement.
{"material": "amorphous Zn₀.₆Sc₀.₄O₁.₂ on GaN", "family": "amorphous insulators on GaN and silicon carbide", "design": {"channel": "GaN", "host": "Zn", "guest": "Sc", "share": 0.4, "nitrogen": 0}, "what": "one periodic stack of amorphous Zn₀.₆Sc₀.₄O₁.₂ and GaN(0001), with two interfaces", "formula": "Ga120Sc24Zn36H18N120O81", "method": "Quenched from the melt with the learned potential PET-MAD, and partly relaxed in r²SCAN with the channel's inner planes held. The barriers use this stack's line-up, HSE06 edges for the channel, and dielectric-dependent PBE0 edges for the vibrating glass. The channel is two mirrored halves, whose backs are capped with hydrogen and face each other across a gap.", "check_against_measurements": {"summary": "Barriers for holes were compared with 18 photoemission values from three groups, mostly of simple oxides on GaN. A change of insulator within one group's values was 0.63 eV off, against 1.03 eV for predicting no change, but among the metal oxides alone it was hardly better than predicting no change. Barriers for electrons failed the same check (1.6 eV off, no better than no change), and oxynitrides, the interface's own dipole and the other properties are unchecked.", "properties": {"barrier for holes": {"bar": "missed, with an error in a change of 0.63 eV, where 0.5 was allowed and predicting no change gives 1.03", "least_change_taken_as_resolved": "0.65 eV"}}, "failed": {"barrier for electrons": "an error in a change of 1.63 eV, against a bar of 0.50 and 1.60 for predicting no change"}}, "known_limit": "Against 12 measured cases on GaN and SiC, ten of this method's conduction edges were within about 0.8 eV, as often high as low. MgO's was about 3 eV too low, and that of an oxide of Al and Ti 1.5 eV too high. So a change in the barrier for electrons between insulators was no better than predicting none.", "caveats": ["By our own rule, a cell is partly crystallised if its cations' strongest Bragg peak is over half a perfect crystal's. Glassy ones have 0.15 to 0.4 of it, and some lie between.", "The hybrid's gaps of these glasses can miss those of real films by about 2 eV either way. Silica's is 9.9 eV against a measured 8.9 (Afanas'ev and Stesmans, 2000), and MgO's barriers on GaN are 2.3 eV for holes and 0.1 for electrons, against a measured 1.2 and 2.8 (Supardan and colleagues, 2019)."], "against_photoemission": "This very pair wasn't compared. In the check's ZnO on GaN, the barrier for holes is 0.71 eV below one group's measured value. This design may miss by another amount.", "quench_ps": 13.8, "partly_crystallised": false, "strongest_bragg_peak_of_the_cations": 0.33, "barriers_ev": {"electrons": 0.157, "holes": 1.068}, "r2scan_gap_at_one_k_point_ev": 1.759, "largest_force_left_ev_angstrom": 0.105, "structure_from_learned_potential": {"lattice_angstrom": [[9.567, 5.524, 0.0], [-9.567, 5.524, 0.0], [0.0, 0.0, 51.779]], "sites_fractional": [["Ga", 0.9984, 0.5008, 0.541], ["Ga", 0.1669, 0.8364, 0.5412], ["Ga", 0.0007, 0.0045, 0.5411], ["Ga", 0.168, 0.3377, 0.5414], ["Ga", 0.3341, 0.6704, 0.5419], ["Ga", 0.332, 0.1673, 0.5401], ["Ga", 0.5009, 0.5046, 0.5408], ["Ga", 0.6672, 0.8372, 0.5436], ["Ga", 0.4983, 0.0004, 0.542], ["Ga", 0.6678, 0.337, 0.5412], ["Ga", 0.8353, 0.6717, 0.5416], ["Ga", 0.8334, 0.1698, 0.5421], ["N", 0.1664, 0.6687, 0.5296], ["N", 0.3333, 0.0009, 0.5287], ["N", 0.167, 0.1711, 0.5288], ["N", 0.3334, 0.504, 0.5292], ["N", 0.5015, 0.8355, 0.5298], ["N", 0.5006, 0.3362, 0.5292], ["N", 0.6684, 0.6723, 0.5297], ["N", 0.8319, 0.0022, 0.5299], ["N", 0.6662, 0.1683, 0.5298], ["N", 0.8329, 0.5033, 0.5291], ["N", 0.0011, 0.8376, 0.5292], ["N", 0.0001, 0.3346, 0.5292], ["Ga", 0.1669, 0.667, 0.4918], ["Ga", 0.3335, 0.9998, 0.4914], ["Ga", 0.1666, 0.1673, 0.4914], ["Ga", 0.3332, 0.5005, 0.4917], ["Ga", 0.5006, 0.8336, 0.4921], ["Ga", 0.5003, 0.3338, 0.4916], ["Ga", 0.6672, 0.668, 0.492], ["Ga", 0.8326, 0.9999, 0.4921], ["Ga", 0.6666, 0.1666, 0.4919], ["Ga", 0.8333, 0.5005, 0.4916], ["Ga", 0.0002, 0.8338, 0.4916], ["Ga", 1.0, 0.3332, 0.4917], ["N", 0.0, 0.5, 0.4794], ["N", 0.1667, 0.8333, 0.4794], ["N", 0.0, 0.0, 0.4794], ["N", 0.1667, 0.3333, 0.4794], ["N", 0.3333, 0.6667, 0.4794], ["N", 0.3333, 0.1667, 0.4794], ["N", 0.5, 0.5, 0.4794], ["N", 0.6667, 0.8333, 0.4794], ["N", 0.5, 0.0, 0.4794], ["N", 0.6667, 0.3333, 0.4794], ["N", 0.8333, 0.6667, 0.4794], ["N", 0.8333, 0.1667, 0.4794], ["Ga", 0.0, 0.5, 0.4416], ["Ga", 0.1667, 0.8333, 0.4416], ["Ga", 0.0, 0.0, 0.4416], ["Ga", 0.1667, 0.3333, 0.4416], ["Ga", 0.3333, 0.6667, 0.4416], ["Ga", 0.3333, 0.1667, 0.4416], ["Ga", 0.5, 0.5, 0.4416], ["Ga", 0.6667, 0.8333, 0.4416], ["Ga", 0.5, 0.0, 0.4416], ["Ga", 0.6667, 0.3333, 0.4416], ["Ga", 0.8333, 0.6667, 0.4416], ["Ga", 0.8333, 0.1667, 0.4416], ["N", 0.1667, 0.6667, 0.4292], ["N", 0.3333, 1.0, 0.4292], ["N", 0.1667, 0.1667, 0.4292], ["N", 0.3333, 0.5, 0.4292], ["N", 0.5, 0.8333, 0.4292], ["N", 0.5, 0.3333, 0.4292], ["N", 0.6667, 0.6667, 0.4292], ["N", 0.8333, 1.0, 0.4292], ["N", 0.6667, 0.1667, 0.4292], ["N", 0.8333, 0.5, 0.4292], ["N", 0.0, 0.8333, 0.4292], ["N", 1.0, 0.3333, 0.4292], ["Ga", 0.1667, 0.6667, 0.3914], ["Ga", 0.3333, 1.0, 0.3914], ["Ga", 0.1667, 0.1667, 0.3914], ["Ga", 0.3333, 0.5, 0.3914], ["Ga", 0.5, 0.8333, 0.3914], ["Ga", 0.5, 0.3333, 0.3914], ["Ga", 0.6667, 0.6667, 0.3914], ["Ga", 0.8333, 1.0, 0.3914], ["Ga", 0.6667, 0.1667, 0.3914], ["Ga", 0.8333, 0.5, 0.3914], ["Ga", 0.0, 0.8333, 0.3914], ["Ga", 1.0, 0.3333, 0.3914], ["N", 0.0, 0.5, 0.379], ["N", 0.1667, 0.8333, 0.379], ["N", 0.0, 0.0, 0.379], ["N", 0.1667, 0.3333, 0.379], ["N", 0.3333, 0.6667, 0.379], ["N", 0.3333, 0.1667, 0.379], ["N", 0.5, 0.5, 0.379], ["N", 0.6667, 0.8333, 0.379], ["N", 0.5, 0.0, 0.379], ["N", 0.6667, 0.3333, 0.379], ["N", 0.8333, 0.6667, 0.379], ["N", 0.8333, 0.1667, 0.379], ["Ga", 0.0, 0.5, 0.3412], ["Ga", 0.1667, 0.8333, 0.3412], ["Ga", 0.0, 0.0, 0.3412], ["Ga", 0.1667, 0.3333, 0.3412], ["Ga", 0.3333, 0.6667, 0.3412], ["Ga", 0.3333, 0.1667, 0.3412], ["Ga", 0.5, 0.5, 0.3412], ["Ga", 0.6667, 0.8333, 0.3412], ["Ga", 0.5, 0.0, 0.3412], ["Ga", 0.6667, 0.3333, 0.3412], ["Ga", 0.8333, 0.6667, 0.3412], ["Ga", 0.8333, 0.1667, 0.3412], ["N", 0.1667, 0.6667, 0.3289], ["N", 0.3333, 1.0, 0.3289], ["N", 0.1667, 0.1667, 0.3289], ["N", 0.3333, 0.5, 0.3289], ["N", 0.5, 0.8333, 0.3289], ["N", 0.5, 0.3333, 0.3289], ["N", 0.6667, 0.6667, 0.3289], ["N", 0.8333, 1.0, 0.3289], ["N", 0.6667, 0.1667, 0.3289], ["N", 0.8333, 0.5, 0.3289], ["N", 0.0, 0.8333, 0.3289], ["N", 1.0, 0.3333, 0.3289], ["H", 0.3333, 1.0, 0.3092], ["H", 0.1667, 0.1667, 0.3092], ["H", 0.3333, 0.5, 0.3092], ["H", 0.5, 0.8333, 0.3092], ["H", 0.6667, 0.6667, 0.3092], ["H", 0.6667, 0.1667, 0.3092], ["H", 0.8333, 0.5, 0.3092], ["H", 0.0, 0.8333, 0.3092], ["H", 1.0, 0.3333, 0.3092], ["Ga", 0.9998, 0.4995, 0.9996], ["Ga", 0.1717, 0.8333, 0.9994], ["Ga", 0.0012, 0.9956, 0.9993], ["Ga", 0.1663, 0.3362, 0.9972], ["Ga", 0.3312, 0.6638, 0.9979], ["Ga", 0.3308, 0.1679, 0.0007], ["Ga", 0.4996, 0.5016, 0.0018], ["Ga", 0.6686, 0.8322, 0.9974], ["Ga", 0.5001, 0.9995, 0.0022], ["Ga", 0.6642, 0.3306, 0.0011], ["Ga", 0.8343, 0.6634, 0.999], ["Ga", 0.8332, 0.1654, 0.9992], ["N", 0.1679, 0.666, 0.0121], ["N", 0.3336, 0.0014, 0.0131], ["N", 0.1629, 0.1677, 0.0117], ["N", 0.3297, 0.4988, 0.0119], ["N", 0.5008, 0.8294, 0.0113], ["N", 0.4994, 0.3333, 0.0132], ["N", 0.6714, 0.6699, 0.012], ["N", 0.8329, 0.9974, 0.0112], ["N", 0.669, 0.166, 0.0129], ["N", 0.832, 0.4985, 0.0122], ["N", 0.0008, 0.8294, 0.0116], ["N", 0.9988, 0.3317, 0.0118], ["Ga", 0.1673, 0.6668, 0.0496], ["Ga", 0.3329, 0.0001, 0.0504], ["Ga", 0.1658, 0.1675, 0.0496], ["Ga", 0.3317, 0.4996, 0.0497], ["Ga", 0.5002, 0.8316, 0.0495], ["Ga", 0.4999, 0.3331, 0.0505], ["Ga", 0.6682, 0.6681, 0.0498], ["Ga", 0.8329, 0.9993, 0.0493], ["Ga", 0.6678, 0.1669, 0.0504], ["Ga", 0.8336, 0.5003, 0.05], ["Ga", 0.0002, 0.8328, 0.0496], ["Ga", 0.0002, 0.333, 0.0495], ["N", 0.0, 0.5, 0.0625], ["N", 0.1667, 0.8333, 0.0625], ["N", 0.0, 0.0, 0.0625], ["N", 0.1667, 0.3333, 0.0625], ["N", 0.3333, 0.6667, 0.0625], ["N", 0.3333, 0.1667, 0.0625], ["N", 0.5, 0.5, 0.0625], ["N", 0.6667, 0.8333, 0.0625], ["N", 0.5, 0.0, 0.0625], ["N", 0.6667, 0.3333, 0.0625], ["N", 0.8333, 0.6667, 0.0625], ["N", 0.8333, 0.1667, 0.0625], ["Ga", 0.0, 0.5, 0.1003], ["Ga", 0.1667, 0.8333, 0.1003], ["Ga", 0.0, 0.0, 0.1003], ["Ga", 0.1667, 0.3333, 0.1003], ["Ga", 0.3333, 0.6667, 0.1003], ["Ga", 0.3333, 0.1667, 0.1003], ["Ga", 0.5, 0.5, 0.1003], ["Ga", 0.6667, 0.8333, 0.1003], ["Ga", 0.5, 0.0, 0.1003], ["Ga", 0.6667, 0.3333, 0.1003], ["Ga", 0.8333, 0.6667, 0.1003], ["Ga", 0.8333, 0.1667, 0.1003], ["N", 0.1667, 0.6667, 0.1127], ["N", 0.3333, 1.0, 0.1127], ["N", 0.1667, 0.1667, 0.1127], ["N", 0.3333, 0.5, 0.1127], ["N", 0.5, 0.8333, 0.1127], ["N", 0.5, 0.3333, 0.1127], ["N", 0.6667, 0.6667, 0.1127], ["N", 0.8333, 1.0, 0.1127], ["N", 0.6667, 0.1667, 0.1127], ["N", 0.8333, 0.5, 0.1127], ["N", 0.0, 0.8333, 0.1127], ["N", 1.0, 0.3333, 0.1127], ["Ga", 0.1667, 0.6667, 0.1505], ["Ga", 0.3333, 1.0, 0.1505], ["Ga", 0.1667, 0.1667, 0.1505], ["Ga", 0.3333, 0.5, 0.1505], ["Ga", 0.5, 0.8333, 0.1505], ["Ga", 0.5, 0.3333, 0.1505], ["Ga", 0.6667, 0.6667, 0.1505], ["Ga", 0.8333, 1.0, 0.1505], ["Ga", 0.6667, 0.1667, 0.1505], ["Ga", 0.8333, 0.5, 0.1505], ["Ga", 0.0, 0.8333, 0.1505], ["Ga", 1.0, 0.3333, 0.1505], ["N", 0.0, 0.5, 0.1628], ["N", 0.1667, 0.8333, 0.1628], ["N", 0.0, 0.0, 0.1628], ["N", 0.1667, 0.3333, 0.1628], ["N", 0.3333, 0.6667, 0.1628], ["N", 0.3333, 0.1667, 0.1628], ["N", 0.5, 0.5, 0.1628], ["N", 0.6667, 0.8333, 0.1628], ["N", 0.5, 0.0, 0.1628], ["N", 0.6667, 0.3333, 0.1628], ["N", 0.8333, 0.6667, 0.1628], ["N", 0.8333, 0.1667, 0.1628], ["Ga", 0.0, 0.5, 0.2006], ["Ga", 0.1667, 0.8333, 0.2006], ["Ga", 0.0, 0.0, 0.2006], ["Ga", 0.1667, 0.3333, 0.2006], ["Ga", 0.3333, 0.6667, 0.2006], ["Ga", 0.3333, 0.1667, 0.2006], ["Ga", 0.5, 0.5, 0.2006], ["Ga", 0.6667, 0.8333, 0.2006], ["Ga", 0.5, 0.0, 0.2006], ["Ga", 0.6667, 0.3333, 0.2006], ["Ga", 0.8333, 0.6667, 0.2006], ["Ga", 0.8333, 0.1667, 0.2006], ["N", 0.1667, 0.6667, 0.213], ["N", 0.3333, 1.0, 0.213], ["N", 0.1667, 0.1667, 0.213], ["N", 0.3333, 0.5, 0.213], ["N", 0.5, 0.8333, 0.213], ["N", 0.5, 0.3333, 0.213], ["N", 0.6667, 0.6667, 0.213], ["N", 0.8333, 1.0, 0.213], ["N", 0.6667, 0.1667, 0.213], ["N", 0.8333, 0.5, 0.213], ["N", 0.0, 0.8333, 0.213], ["N", 1.0, 0.3333, 0.213], ["H", 0.3333, 1.0, 0.2327], ["H", 0.1667, 0.1667, 0.2327], ["H", 0.3333, 0.5, 0.2327], ["H", 0.5, 0.8333, 0.2327], ["H", 0.6667, 0.6667, 0.2327], ["H", 0.6667, 0.1667, 0.2327], ["H", 0.8333, 0.5, 0.2327], ["H", 0.0, 0.8333, 0.2327], ["H", 1.0, 0.3333, 0.2327], ["O", 0.9698, 0.4766, 0.7961], ["O", 0.9974, 0.5074, 0.9646], ["Zn", 0.6483, 0.3225, 0.6717], ["O", 0.8365, 0.6559, 0.9612], ["Sc", 0.4988, 0.1685, 0.5969], ["O", 0.3319, 0.0182, 0.6193], ["O", 0.191, 0.1392, 0.7258], ["Sc", 0.2883, 0.0681, 0.7492], ["Zn", 0.148, 0.7221, 0.8909], ["O", 0.6759, 0.654, 0.6197], ["O", 0.0562, 0.6433, 0.8561], ["O", 0.9933, 0.868, 0.6232], ["Sc", 0.6727, 0.302, 0.846], ["O", 0.5449, 0.6876, 0.6765], ["O", 0.4863, 0.8533, 0.6252], ["Sc", 0.0004, 0.0184, 0.6485], ["Sc", 0.1142, 0.9208, 0.7958], ["O", 0.9893, 0.4918, 0.5764], ["Zn", 0.9658, 0.813, 0.6938], ["O", 0.3883, 0.8601, 0.6763], ["Zn", 0.9954, 0.6628, 0.5948], ["Sc", 0.5351, 0.0159, 0.6511], ["Sc", 0.0001, 0.1523, 0.9481], ["O", 0.3364, 0.351, 0.6621], ["O", 0.1368, 0.8257, 0.7057], ["Zn", 0.6688, 0.5119, 0.5939], ["Zn", 0.9906, 0.4883, 0.8339], ["O", 0.3618, 0.436, 0.7117], ["Zn", 0.2004, 0.7035, 0.6892], ["Zn", 0.8431, 0.5613, 0.8027], ["Zn", 0.1543, 0.528, 0.9446], ["Sc", 0.2152, 0.2445, 0.6943], ["Zn", 0.266, 0.5129, 0.7287], ["O", 0.1648, 0.8404, 0.5773], ["O", 0.9665, 0.5481, 0.7352], ["Zn", 0.8715, 0.2155, 0.6708], ["O", 0.6384, 0.4914, 0.6636], ["O", 0.0954, 0.5468, 0.9092], ["O", 0.1741, 0.3455, 0.5778], ["Zn", 0.3047, 0.0024, 0.6907], ["Sc", 0.3247, 0.832, 0.6015], ["Zn", 0.7468, 0.6373, 0.8785], ["O", 0.1915, 0.0702, 0.6716], ["Sc", 0.6956, 0.8718, 0.6881], ["Zn", 0.1638, 0.5161, 0.5949], ["Sc", 0.1524, 0.9931, 0.5985], ["O", 0.3286, 0.8736, 0.877], ["O", 0.6396, 0.3811, 0.7089], ["O", 0.7711, 0.6629, 0.7079], ["Zn", 0.8063, 0.6373, 0.6441], ["Sc", 0.0042, 0.5379, 0.647], ["O", 0.4998, 0.5085, 0.5764], ["Sc", 0.3397, 0.1851, 0.6446], ["Zn", 0.4842, 0.3382, 0.9521], ["O", 0.6695, 0.3383, 0.5775], ["Sc", 0.3778, 0.0134, 0.8484], ["O", 0.7014, 0.0398, 0.6711], ["O", 0.8884, 0.8074, 0.8632], ["O", 0.841, 0.6762, 0.5772], ["O", 0.7485, 0.7562, 0.9097], ["O", 0.6848, 0.4008, 0.8119], ["O", 0.051, 0.2281, 0.6709], ["O", 0.5169, 0.1713, 0.872], ["Zn", 0.0206, 0.825, 0.9481], ["Sc", 0.9464, 0.8977, 0.8971], ["Zn", 0.8241, 0.8305, 0.6008], ["O", 0.4797, 0.1529, 0.6651], ["O", 0.8487, 0.3753, 0.6733], ["O", 0.4268, 0.0447, 0.7217], ["O", 0.1086, 0.3672, 0.749], ["O", 0.6656, 0.8408, 0.5801], ["Zn", 0.4652, 0.9958, 0.8999], ["O", 0.0617, 0.8273, 0.911], ["Sc", 0.1899, 0.3958, 0.6469], ["O", 0.8842, 0.911, 0.6783], ["O", 0.1881, 0.854, 0.964], ["Zn", 0.4045, 0.7009, 0.654], ["Zn", 0.1328, 0.7323, 0.7407], ["O", 0.5043, 0.0038, 0.9666], ["Sc", 0.597, 0.3208, 0.9013], ["O", 0.0085, 0.0196, 0.5767], ["O", 0.5102, 0.5108, 0.967], ["O", 0.6592, 0.3197, 0.9652], ["Zn", 0.8316, 0.4698, 0.948], ["Zn", 0.5002, 0.6703, 0.5968], ["Sc", 0.9552, 0.4066, 0.7608], ["O", 0.7648, 0.2442, 0.7481], ["O", 0.4686, 0.2193, 0.7633], ["O", 0.5305, 0.1198, 0.823], ["O", 0.3341, 0.6772, 0.578], ["O", 0.9323, 0.0589, 0.9138], ["O", 0.3279, 0.6661, 0.9619], ["Zn", 0.3428, 0.023, 0.9515], ["Zn", 0.4383, 0.8733, 0.7164], ["O", 0.8482, 0.5056, 0.6206], ["Zn", 0.7043, 0.072, 0.7376], ["O", 0.1972, 0.9559, 0.8308], ["O", 0.1993, 0.8764, 0.7653], ["O", 0.9428, 0.7502, 0.8051], ["O", 0.3268, 0.1609, 0.5757], ["Sc", 0.8436, 0.5283, 0.7045], ["O", 0.1603, 0.0966, 0.7772], ["Zn", 0.6803, 0.0008, 0.6027], ["Zn", 0.5843, 0.2417, 0.7345], ["O", 0.1482, 0.6681, 0.6182], ["O", 0.9967, 0.9855, 0.9634], ["O", 0.4811, 0.1387, 0.9243], ["O", 0.6562, 0.1601, 0.6191], ["O", 0.2775, 0.6885, 0.7243], ["O", 0.4754, 0.3252, 0.6169], ["O", 0.5791, 0.4586, 0.922], ["O", 0.774, 0.3341, 0.917], ["Sc", 0.6625, 0.1573, 0.9439], ["O", 0.3298, 0.1772, 0.9653], ["O", 0.6792, 0.4532, 0.8703], ["O", 0.1438, 0.3391, 0.9613], ["Zn", 0.7417, 0.9245, 0.9252], ["O", 0.6288, 0.9058, 0.7229], ["O", 0.8643, 0.3413, 0.8568], ["O", 0.3604, 0.5437, 0.6249], ["O", 0.1615, 0.1687, 0.6214], ["Sc", 0.661, 0.6377, 0.9436], ["Zn", 0.1416, 0.2212, 0.7566], ["Zn", 0.0181, 0.7811, 0.8429], ["O", 0.594, 0.9647, 0.9211], ["O", 0.0182, 0.3595, 0.6222], ["Sc", 0.8281, 0.3355, 0.6009], ["Sc", 0.0025, 0.1765, 0.5986], ["Zn", 0.4859, 0.8312, 0.9505], ["Zn", 0.5463, 0.2345, 0.7952], ["Zn", 0.9341, 0.4188, 0.8908], ["O", 0.4846, 0.9972, 0.5775], ["O", 0.8417, 0.1804, 0.5781], ["O", 0.8593, 0.0257, 0.6218], ["O", 0.6574, 0.8146, 0.9602], ["Sc", 0.5666, 0.5321, 0.6968], ["O", 0.9502, 0.6517, 0.6697], ["Zn", 0.3397, 0.336, 0.5916], ["O", 0.8264, 0.1502, 0.9625], ["O", 0.184, 0.5559, 0.6657], ["Zn", 0.5066, 0.4992, 0.6392]]}, "structure_after_r2scan": {"lattice_angstrom": [[9.567, 5.524, 0.0], [-9.567, 5.524, 0.0], [0.0, 0.0, 51.779]], "sites_fractional": [["Ga", 0.9991, 0.4992, 0.5411], ["Ga", 0.1677, 0.835, 0.5414], ["Ga", 0.0016, 0.0032, 0.5413], ["Ga", 0.169, 0.3364, 0.5418], ["Ga", 0.3348, 0.669, 0.5421], ["Ga", 0.3328, 0.166, 0.5404], ["Ga", 0.5019, 0.5035, 0.5412], ["Ga", 0.6682, 0.8356, 0.5439], ["Ga", 0.499, 0.9989, 0.542], ["Ga", 0.6687, 0.3357, 0.5414], ["Ga", 0.8365, 0.6705, 0.542], ["Ga", 0.8344, 0.1683, 0.5422], ["N", 0.1671, 0.6675, 0.5297], ["N", 0.3341, 0.9998, 0.5289], ["N", 0.1679, 0.17, 0.5291], ["N", 0.3344, 0.5028, 0.5295], ["N", 0.5025, 0.8343, 0.53], ["N", 0.5014, 0.3351, 0.5295], ["N", 0.6695, 0.6711, 0.53], ["N", 0.8327, 0.0009, 0.5301], ["N", 0.6671, 0.1673, 0.53], ["N", 0.8338, 0.5023, 0.5293], ["N", 0.0021, 0.8366, 0.5294], ["N", 0.0011, 0.3332, 0.5294], ["Ga", 0.167, 0.6669, 0.4918], ["Ga", 0.3335, 0.9997, 0.4915], ["Ga", 0.1666, 0.1673, 0.4915], ["Ga", 0.3333, 0.5004, 0.4917], ["Ga", 0.5008, 0.8335, 0.4921], ["Ga", 0.5004, 0.3338, 0.4917], ["Ga", 0.6674, 0.668, 0.4921], ["Ga", 0.8327, 0.9997, 0.4921], ["Ga", 0.6667, 0.1666, 0.492], ["Ga", 0.8333, 0.5005, 0.4916], ["Ga", 0.0003, 0.8337, 0.4917], ["Ga", 0.0002, 0.333, 0.4917], ["N", 0.0, 0.5, 0.4794], ["N", 0.1667, 0.8333, 0.4794], ["N", 0.0, 0.0, 0.4794], ["N", 0.1667, 0.3333, 0.4794], ["N", 0.3333, 0.6667, 0.4794], ["N", 0.3333, 0.1667, 0.4794], ["N", 0.5, 0.5, 0.4794], ["N", 0.6667, 0.8333, 0.4794], ["N", 0.5, 0.0, 0.4794], ["N", 0.6667, 0.3333, 0.4794], ["N", 0.8333, 0.6667, 0.4794], ["N", 0.8333, 0.1667, 0.4794], ["Ga", 0.0, 0.5, 0.4416], ["Ga", 0.1667, 0.8333, 0.4416], ["Ga", 0.0, 0.0, 0.4416], ["Ga", 0.1667, 0.3333, 0.4416], ["Ga", 0.3333, 0.6667, 0.4416], ["Ga", 0.3333, 0.1667, 0.4416], ["Ga", 0.5, 0.5, 0.4416], ["Ga", 0.6667, 0.8333, 0.4416], ["Ga", 0.5, 0.0, 0.4416], ["Ga", 0.6667, 0.3333, 0.4416], ["Ga", 0.8333, 0.6667, 0.4416], ["Ga", 0.8333, 0.1667, 0.4416], ["N", 0.1667, 0.6667, 0.4292], ["N", 0.3333, 1.0, 0.4292], ["N", 0.1667, 0.1667, 0.4292], ["N", 0.3333, 0.5, 0.4292], ["N", 0.5, 0.8333, 0.4292], ["N", 0.5, 0.3333, 0.4292], ["N", 0.6667, 0.6667, 0.4292], ["N", 0.8333, 1.0, 0.4292], ["N", 0.6667, 0.1667, 0.4292], ["N", 0.8333, 0.5, 0.4292], ["N", 0.0, 0.8333, 0.4292], ["N", 1.0, 0.3333, 0.4292], ["Ga", 0.1667, 0.6667, 0.3914], ["Ga", 0.3333, 1.0, 0.3914], ["Ga", 0.1667, 0.1667, 0.3914], ["Ga", 0.3333, 0.5, 0.3914], ["Ga", 0.5, 0.8333, 0.3914], ["Ga", 0.5, 0.3333, 0.3914], ["Ga", 0.6667, 0.6667, 0.3914], ["Ga", 0.8333, 1.0, 0.3914], ["Ga", 0.6667, 0.1667, 0.3914], ["Ga", 0.8333, 0.5, 0.3914], ["Ga", 0.0, 0.8333, 0.3914], ["Ga", 1.0, 0.3333, 0.3914], ["N", 0.0, 0.5, 0.379], ["N", 0.1667, 0.8333, 0.379], ["N", 0.0, 0.0, 0.379], ["N", 0.1667, 0.3333, 0.379], ["N", 0.3333, 0.6667, 0.379], ["N", 0.3333, 0.1667, 0.379], ["N", 0.5, 0.5, 0.379], ["N", 0.6667, 0.8333, 0.379], ["N", 0.5, 0.0, 0.379], ["N", 0.6667, 0.3333, 0.379], ["N", 0.8333, 0.6667, 0.379], ["N", 0.8333, 0.1667, 0.379], ["Ga", 0.0, 0.5, 0.3412], ["Ga", 0.1667, 0.8333, 0.3412], ["Ga", 0.0, 0.0, 0.3412], ["Ga", 0.1667, 0.3333, 0.3412], ["Ga", 0.3333, 0.6667, 0.3412], ["Ga", 0.3333, 0.1667, 0.3412], ["Ga", 0.5, 0.5, 0.3412], ["Ga", 0.6667, 0.8333, 0.3412], ["Ga", 0.5, 0.0, 0.3412], ["Ga", 0.6667, 0.3333, 0.3412], ["Ga", 0.8333, 0.6667, 0.3412], ["Ga", 0.8333, 0.1667, 0.3412], ["N", 0.1667, 0.6667, 0.3289], ["N", 0.3333, 1.0, 0.3289], ["N", 0.1667, 0.1667, 0.3289], ["N", 0.3333, 0.5, 0.3289], ["N", 0.5, 0.8333, 0.3289], ["N", 0.5, 0.3333, 0.3289], ["N", 0.6667, 0.6667, 0.3289], ["N", 0.8333, 1.0, 0.3289], ["N", 0.6667, 0.1667, 0.3289], ["N", 0.8333, 0.5, 0.3289], ["N", 0.0, 0.8333, 0.3289], ["N", 1.0, 0.3333, 0.3289], ["H", 0.3333, 1.0, 0.3092], ["H", 0.1667, 0.1667, 0.3092], ["H", 0.3333, 0.5, 0.3092], ["H", 0.5, 0.8333, 0.3092], ["H", 0.6667, 0.6667, 0.3092], ["H", 0.6667, 0.1667, 0.3092], ["H", 0.8333, 0.5, 0.3092], ["H", 0.0, 0.8333, 0.3092], ["H", 1.0, 0.3333, 0.3092], ["Ga", 0.9988, 0.4993, 1.0], ["Ga", 0.1704, 0.8331, 0.9997], ["Ga", 1.0, 0.9951, 0.9998], ["Ga", 0.1647, 0.3345, 0.9976], ["Ga", 0.3298, 0.663, 0.9982], ["Ga", 0.3301, 0.1677, 0.001], ["Ga", 0.4982, 0.5009, 0.002], ["Ga", 0.6675, 0.8317, 0.9976], ["Ga", 0.4993, 0.9991, 0.0025], ["Ga", 0.6637, 0.33, 0.0013], ["Ga", 0.8329, 0.6626, 0.9993], ["Ga", 0.8325, 0.1652, 0.9995], ["N", 0.167, 0.6658, 0.0123], ["N", 0.3328, 0.0011, 0.0132], ["N", 0.1622, 0.167, 0.012], ["N", 0.3286, 0.4979, 0.0121], ["N", 0.4999, 0.8289, 0.0115], ["N", 0.4989, 0.333, 0.0133], ["N", 0.6702, 0.6694, 0.012], ["N", 0.8318, 0.9971, 0.0114], ["N", 0.6683, 0.1656, 0.013], ["N", 0.8311, 0.4981, 0.0125], ["N", 0.9997, 0.8289, 0.0118], ["N", 0.998, 0.3316, 0.012], ["Ga", 0.1672, 0.6667, 0.0497], ["Ga", 0.3328, 0.0001, 0.0504], ["Ga", 0.1658, 0.1675, 0.0497], ["Ga", 0.3314, 0.4994, 0.0497], ["Ga", 0.5, 0.8315, 0.0495], ["Ga", 0.4998, 0.3331, 0.0505], ["Ga", 0.6681, 0.6681, 0.0498], ["Ga", 0.8327, 0.9993, 0.0494], ["Ga", 0.6677, 0.1669, 0.0504], ["Ga", 0.8335, 0.5003, 0.05], ["Ga", 1.0, 0.8326, 0.0497], ["Ga", 0.0001, 0.333, 0.0496], ["N", 0.0, 0.5, 0.0625], ["N", 0.1667, 0.8333, 0.0625], ["N", 0.0, 0.0, 0.0625], ["N", 0.1667, 0.3333, 0.0625], ["N", 0.3333, 0.6667, 0.0625], ["N", 0.3333, 0.1667, 0.0625], ["N", 0.5, 0.5, 0.0625], ["N", 0.6667, 0.8333, 0.0625], ["N", 0.5, 0.0, 0.0625], ["N", 0.6667, 0.3333, 0.0625], ["N", 0.8333, 0.6667, 0.0625], ["N", 0.8333, 0.1667, 0.0625], ["Ga", 0.0, 0.5, 0.1003], ["Ga", 0.1667, 0.8333, 0.1003], ["Ga", 0.0, 0.0, 0.1003], ["Ga", 0.1667, 0.3333, 0.1003], ["Ga", 0.3333, 0.6667, 0.1003], ["Ga", 0.3333, 0.1667, 0.1003], ["Ga", 0.5, 0.5, 0.1003], ["Ga", 0.6667, 0.8333, 0.1003], ["Ga", 0.5, 0.0, 0.1003], ["Ga", 0.6667, 0.3333, 0.1003], ["Ga", 0.8333, 0.6667, 0.1003], ["Ga", 0.8333, 0.1667, 0.1003], ["N", 0.1667, 0.6667, 0.1127], ["N", 0.3333, 1.0, 0.1127], ["N", 0.1667, 0.1667, 0.1127], ["N", 0.3333, 0.5, 0.1127], ["N", 0.5, 0.8333, 0.1127], ["N", 0.5, 0.3333, 0.1127], ["N", 0.6667, 0.6667, 0.1127], ["N", 0.8333, 1.0, 0.1127], ["N", 0.6667, 0.1667, 0.1127], ["N", 0.8333, 0.5, 0.1127], ["N", 0.0, 0.8333, 0.1127], ["N", 1.0, 0.3333, 0.1127], ["Ga", 0.1667, 0.6667, 0.1505], ["Ga", 0.3333, 1.0, 0.1505], ["Ga", 0.1667, 0.1667, 0.1505], ["Ga", 0.3333, 0.5, 0.1505], ["Ga", 0.5, 0.8333, 0.1505], ["Ga", 0.5, 0.3333, 0.1505], ["Ga", 0.6667, 0.6667, 0.1505], ["Ga", 0.8333, 1.0, 0.1505], ["Ga", 0.6667, 0.1667, 0.1505], ["Ga", 0.8333, 0.5, 0.1505], ["Ga", 0.0, 0.8333, 0.1505], ["Ga", 1.0, 0.3333, 0.1505], ["N", 0.0, 0.5, 0.1628], ["N", 0.1667, 0.8333, 0.1628], ["N", 0.0, 0.0, 0.1628], ["N", 0.1667, 0.3333, 0.1628], ["N", 0.3333, 0.6667, 0.1628], ["N", 0.3333, 0.1667, 0.1628], ["N", 0.5, 0.5, 0.1628], ["N", 0.6667, 0.8333, 0.1628], ["N", 0.5, 0.0, 0.1628], ["N", 0.6667, 0.3333, 0.1628], ["N", 0.8333, 0.6667, 0.1628], ["N", 0.8333, 0.1667, 0.1628], ["Ga", 0.0, 0.5, 0.2006], ["Ga", 0.1667, 0.8333, 0.2006], ["Ga", 0.0, 0.0, 0.2006], ["Ga", 0.1667, 0.3333, 0.2006], ["Ga", 0.3333, 0.6667, 0.2006], ["Ga", 0.3333, 0.1667, 0.2006], ["Ga", 0.5, 0.5, 0.2006], ["Ga", 0.6667, 0.8333, 0.2006], ["Ga", 0.5, 0.0, 0.2006], ["Ga", 0.6667, 0.3333, 0.2006], ["Ga", 0.8333, 0.6667, 0.2006], ["Ga", 0.8333, 0.1667, 0.2006], ["N", 0.1667, 0.6667, 0.213], ["N", 0.3333, 1.0, 0.213], ["N", 0.1667, 0.1667, 0.213], ["N", 0.3333, 0.5, 0.213], ["N", 0.5, 0.8333, 0.213], ["N", 0.5, 0.3333, 0.213], ["N", 0.6667, 0.6667, 0.213], ["N", 0.8333, 1.0, 0.213], ["N", 0.6667, 0.1667, 0.213], ["N", 0.8333, 0.5, 0.213], ["N", 0.0, 0.8333, 0.213], ["N", 1.0, 0.3333, 0.213], ["H", 0.3333, 1.0, 0.2327], ["H", 0.1667, 0.1667, 0.2327], ["H", 0.3333, 0.5, 0.2327], ["H", 0.5, 0.8333, 0.2327], ["H", 0.6667, 0.6667, 0.2327], ["H", 0.6667, 0.1667, 0.2327], ["H", 0.8333, 0.5, 0.2327], ["H", 0.0, 0.8333, 0.2327], ["H", 1.0, 0.3333, 0.2327], ["O", 0.9667, 0.4632, 0.7966], ["O", 0.9954, 0.5058, 0.965], ["Zn", 0.65, 0.3126, 0.672], ["O", 0.8332, 0.654, 0.9618], ["Sc", 0.501, 0.1652, 0.597], ["O", 0.3342, 0.015, 0.6195], ["O", 0.1948, 0.1319, 0.7261], ["Sc", 0.2864, 0.0534, 0.7495], ["Zn", 0.142, 0.713, 0.8922], ["O", 0.682, 0.6497, 0.6208], ["O", 0.0449, 0.6264, 0.8576], ["O", 0.9989, 0.8669, 0.6234], ["Sc", 0.6649, 0.2891, 0.8462], ["O", 0.5479, 0.6786, 0.6768], ["O", 0.4885, 0.8482, 0.625], ["Sc", 0.0037, 0.0144, 0.6489], ["Sc", 0.1098, 0.9051, 0.796], ["O", 0.9906, 0.4878, 0.5767], ["Zn", 0.9674, 0.8021, 0.6937], ["O", 0.395, 0.8501, 0.6763], ["Zn", 0.9977, 0.659, 0.5951], ["Sc", 0.5379, 0.0098, 0.6512], ["Sc", 0.9956, 0.1475, 0.948], ["O", 0.34, 0.3456, 0.6627], ["O", 0.1409, 0.8183, 0.7059], ["Zn", 0.6714, 0.5099, 0.5941], ["Zn", 0.9827, 0.476, 0.8342], ["O", 0.3671, 0.4277, 0.7128], ["Zn", 0.2059, 0.6963, 0.6893], ["Zn", 0.8364, 0.5464, 0.8023], ["Zn", 0.1511, 0.5206, 0.9452], ["Sc", 0.2181, 0.2389, 0.6947], ["Zn", 0.2692, 0.5046, 0.7291], ["O", 0.1662, 0.837, 0.5776], ["O", 0.9687, 0.5385, 0.7356], ["Zn", 0.8745, 0.209, 0.6703], ["O", 0.6404, 0.4813, 0.6642], ["O", 0.0902, 0.5374, 0.91], ["O", 0.1759, 0.3426, 0.5783], ["Zn", 0.3065, 0.9966, 0.6911], ["Sc", 0.3265, 0.8284, 0.6015], ["Zn", 0.7386, 0.6265, 0.8786], ["O", 0.1946, 0.0649, 0.672], ["Sc", 0.6985, 0.8645, 0.6878], ["Zn", 0.1645, 0.5118, 0.595], ["Sc", 0.1552, 0.9907, 0.5984], ["O", 0.3205, 0.8645, 0.8784], ["O", 0.6421, 0.3713, 0.7094], ["O", 0.775, 0.653, 0.7084], ["Zn", 0.808, 0.6272, 0.6449], ["Sc", 0.0079, 0.5312, 0.6471], ["O", 0.5027, 0.5065, 0.5769], ["Sc", 0.3428, 0.1799, 0.6448], ["Zn", 0.4837, 0.335, 0.952], ["O", 0.6712, 0.3357, 0.5779], ["Sc", 0.3713, 0.9987, 0.849], ["O", 0.7038, 0.0335, 0.6713], ["O", 0.8819, 0.7944, 0.8631], ["O", 0.8434, 0.6735, 0.5777], ["O", 0.7419, 0.7495, 0.9096], ["O", 0.6789, 0.3864, 0.8117], ["O", 0.0543, 0.2222, 0.6714], ["O", 0.5115, 0.1583, 0.8725], ["Zn", 0.0164, 0.8223, 0.9485], ["Sc", 0.94, 0.8893, 0.8967], ["Zn", 0.8264, 0.8266, 0.6014], ["O", 0.4801, 0.1438, 0.6658], ["O", 0.8509, 0.3679, 0.6738], ["O", 0.427, 0.0334, 0.722], ["O", 0.1129, 0.359, 0.7498], ["O", 0.6676, 0.8367, 0.5806], ["Zn", 0.4644, 0.9944, 0.8999], ["O", 0.0522, 0.8183, 0.9116], ["Sc", 0.1925, 0.3876, 0.6467], ["O", 0.8878, 0.9031, 0.6786], ["O", 0.1845, 0.8531, 0.9645], ["Zn", 0.4096, 0.6947, 0.6539], ["Zn", 0.1352, 0.7222, 0.7406], ["O", 0.5023, 0.0018, 0.967], ["Sc", 0.593, 0.3153, 0.9015], ["O", 0.0101, 0.0164, 0.577], ["O", 0.5083, 0.5065, 0.9673], ["O", 0.6595, 0.3175, 0.9655], ["Zn", 0.831, 0.4679, 0.9478], ["Zn", 0.5, 0.6669, 0.5969], ["Sc", 0.9567, 0.396, 0.7612], ["O", 0.765, 0.2349, 0.7488], ["O", 0.4653, 0.2055, 0.7636], ["O", 0.5246, 0.105, 0.8236], ["O", 0.3351, 0.6735, 0.5782], ["O", 0.9275, 0.0505, 0.9138], ["O", 0.3248, 0.6626, 0.9623], ["Zn", 0.3396, 0.0198, 0.9515], ["Zn", 0.4429, 0.865, 0.7159], ["O", 0.8519, 0.5001, 0.6211], ["Zn", 0.7091, 0.0656, 0.7371], ["O", 0.1907, 0.9386, 0.8312], ["O", 0.1986, 0.8625, 0.766], ["O", 0.9382, 0.7351, 0.8055], ["O", 0.3285, 0.1589, 0.5761], ["Sc", 0.8461, 0.5171, 0.7046], ["O", 0.1571, 0.0813, 0.7774], ["Zn", 0.6815, 0.9971, 0.6025], ["Zn", 0.5825, 0.231, 0.7349], ["O", 0.1508, 0.6635, 0.6184], ["O", 0.9938, 0.984, 0.964], ["O", 0.4777, 0.1361, 0.9247], ["O", 0.6572, 0.1556, 0.6194], ["O", 0.2811, 0.6803, 0.7246], ["O", 0.4772, 0.3211, 0.6173], ["O", 0.5822, 0.456, 0.9224], ["O", 0.7707, 0.3309, 0.9172], ["Sc", 0.6607, 0.1545, 0.9443], ["O", 0.3298, 0.1755, 0.9657], ["O", 0.6686, 0.442, 0.8699], ["O", 0.1393, 0.3337, 0.9618], ["Zn", 0.735, 0.9173, 0.924], ["O", 0.6332, 0.8979, 0.7228], ["O", 0.8558, 0.3299, 0.8572], ["O", 0.3654, 0.5396, 0.6254], ["O", 0.1636, 0.1665, 0.6221], ["Sc", 0.6586, 0.6358, 0.9442], ["Zn", 0.1453, 0.2112, 0.7567], ["Zn", 0.0116, 0.7664, 0.8433], ["O", 0.5907, 0.9616, 0.9215], ["O", 0.0199, 0.3541, 0.6227], ["Sc", 0.8296, 0.3315, 0.6008], ["Sc", 0.0034, 0.1717, 0.5988], ["Zn", 0.482, 0.8283, 0.9508], ["Zn", 0.5434, 0.2171, 0.7953], ["Zn", 0.9298, 0.415, 0.8906], ["O", 0.486, 0.9938, 0.5777], ["O", 0.8422, 0.1753, 0.5785], ["O", 0.8618, 0.0226, 0.6224], ["O", 0.6542, 0.8119, 0.9604], ["Sc", 0.5705, 0.5235, 0.6974], ["O", 0.9526, 0.6435, 0.6701], ["Zn", 0.3424, 0.3341, 0.592], ["O", 0.8243, 0.149, 0.9629], ["O", 0.185, 0.5468, 0.6659], ["Zn", 0.5112, 0.4955, 0.6398]]}, "definitions": "The barrier for holes is the channel's valence edge less the insulator's, and that for electrons is the insulator's conduction edge less the channel's. By our own rule, the glass's valence edge passes over one filled level for every 20 anions, which in oxides usually puts it 0.2 to 0.7 eV under the highest, and with nitrogen can put it further. Its conduction edge passes over up to as many empty levels that are spread over fewer than ten atoms.", "run_times": ["r²SCAN and HSE06 on the channel's crystal (4 atoms): 11 s on 16 vCPUs (Intel Xeon).", "melt, quench and vibrations of the glass with PET-MAD, 6 runs (121 atoms): 1,532 to 2,779 s each on 4 vCPUs (AMD EPYC, Intel Xeon).", "r²SCAN relaxation of the glass in the DFT code, 6 runs (121 atoms): 198 to 556 s each on 16 vCPUs (AMD EPYC, Intel Xeon).", "levels of the glass in the DFT code, once with HSE06 and twice with dielectric-dependent PBE0, 6 runs (121 atoms): 420 to 1,261 s each on 16 vCPUs (AMD EPYC, Intel Xeon).", "melt and quench of the insulator on the channel with PET-MAD, 10 runs (309 atoms): 1,055 to 1,613 s each on 16 vCPUs (AMD EPYC, Intel Xeon).", "r²SCAN relaxation of the stack in the DFT code, 10 runs (399 atoms): 296 to 3,161 s each on 16 vCPUs (AMD EPYC, Intel Xeon)."]}